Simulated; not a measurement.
{"formula": "MgCu4Zn8", "space_group": "I4/m", "property": "electric field gradients and quadrupole couplings", "method": {"name": "r²SCAN", "program": "dft", "known_error": "In our tests on 74 crystals, 83 quadrupole couplings of various elements lay typically 10% from the measured ones, and within 25% four times in five, though small ones can be far off."}, "notes": ["The gradients are for atoms at rest. Vzz is the tensor's principal value of largest size. A coupling is the size of eQVzz/h, for the isotope's tabulated quadrupole moment Q (Stone, IAEA, INDC(NDS)-0833, 2021). A site's number counts its element's sites in the structure's order."], "caution": "Some of these results are doubtful; see the notes after them.", "values": {"sites": {"Mg": {"Vzz_1e21_V_per_m2": 0.11, "asymmetry": 0.0, "isotope": "25Mg", "quadrupole_coupling_size_MHz": 0.542, "highest_NQR_line_MHz": 0.163}, "Cu": {"Vzz_1e21_V_per_m2": -1.09, "asymmetry": 0.7, "Vzz_axis": "along c", "isotope": "63Cu", "quadrupole_coupling_size_MHz": 5.78, "highest_NQR_line_MHz": 3.12}, "Zn1": {"Vzz_1e21_V_per_m2": -2.34, "asymmetry": 0.59, "isotope": "67Zn", "quadrupole_coupling_size_MHz": 6.91, "highest_NQR_line_MHz": 1.95}, "Zn2": {"Vzz_1e21_V_per_m2": 0.72, "asymmetry": 0.08, "isotope": "67Zn", "quadrupole_coupling_size_MHz": 2.12, "highest_NQR_line_MHz": 0.634}}}, "structure": {"cell": {"a": 10.977, "c": 2.901}, "sites": [["Mg", "2a", 0, 0, 0], ["Cu", "8h", 0.2888, 0.4704, 0], ["Zn", "8h", 0.0914, 0.6104, 0], ["Zn", "8h", 0.1574, 0.2087, 0]], "relaxed_in": "r²SCAN", "starting_structure": "a calculated one from the Alexandria database"}, "ground_state": {"method": "r²SCAN", "program": "dft", "energy_above_hull_meV_per_atom": 67, "magnetic_order": "none"}, "notes_on_the_results": {"notes": ["By Löwdin's projections, Cu's d orbitals hold 9.83 electrons, and dxy + dx²−y² − (dxz + dyz)/2 − dz² is 0.00, with z along the axis of Vzz. These counts move charge from anions to cations, so they compare only between sites with like neighbours, and to about 0.03 electron. A positive imbalance makes Vzz more positive, but uneven p orbitals, which aren't counted, often outweigh it.", "At Mg, Zn1 and Zn2, a coarser mesh of k-points may change the gradient by up to a quarter, or by 0.04 × 10²¹ V/m² where it is small.", "The remaining notes are on the crystal's structure and ground state.", "The crystal's relaxation moved far from the starting structure.", "Another structure of this formula, one from Alexandria in space group I4/mmm, lies 45 meV per atom below the crystal."]}, "run_times": {"this_property": ["r²SCAN single point with electric field gradients, 2 runs (13 atoms): 20 s (625 k-points) and 30 s (1,080 k-points) on 16 vCPUs (Intel Xeon).", "r²SCAN single point (13 atoms, 625 k-points): 29 s on 16 vCPUs (Intel Xeon).", "Together these used 21 vCPU-minutes."]}}